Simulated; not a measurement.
{"formula": "NiPd4Zn", "space_group": "P4/mmm", "property": "electric field gradients and quadrupole couplings", "method": {"name": "r²SCAN", "program": "our DFT code", "known_error": "In our tests on 74 crystals, none a known magnet or with a U, 83 quadrupole couplings lay typically 10% from the measured ones, but small ones can be far off, and in four salts with nearly degenerate d orbitals Fe's Mössbauer splittings were mostly 1.6 to 3 times too large."}, "notes": ["The gradients are for atoms at rest. Vzz is the tensor's principal value of largest size. A coupling is the size of eQVzz/h, for the isotope's tabulated quadrupole moment Q (Stone, IAEA, INDC(NDS)-0833, 2021). A site's number counts its element's sites in the structure's order.", "The gradient at Ni is less sure than the known error says. In our repeats of gradients over 0.3 × 10²¹ V/m² that passed our other checks, our DFT code's and VASP's sizes differed by over a quarter at 17 of 48 sites of Ni and 12 of 44 of Ir, against 4% of all others.", "The gradients are those of the magnetic state, whose order, uneven filling of the orbitals or slight distortion can give a site a gradient or an asymmetry that the structure's symmetry forbids. Where it makes a site's atoms differ, the largest is given. An NQR line leaves out the hyperfine field of that order, which would split it.", "The remaining notes are on the crystal's structure and ground state.", "r²SCAN can give a metal moments that are too large, or that the real one lacks, and can choose the wrong order."], "caution": "Some of these results are doubtful; see the notes after them.", "structure": {"cell": {"a": 2.825, "c": 10.477}, "sites": [["Ni", "1a", 0, 0, 0], ["Pd", "2g", 0, 0, 0.342], ["Pd", "2h", 0.5, 0.5, 0.1536], ["Zn", "1d", 0.5, 0.5, 0.5]], "relaxed_in": "r²SCAN", "starting_structure": "a calculated one from the Alexandria database"}, "values": {"sites": {"Ni": {"Vzz_1e21_V_per_m2": 1.93, "asymmetry": 0.0, "isotope": "61Ni", "quadrupole_coupling_size_MHz": 7.57, "highest_NQR_line_MHz": 3.79}, "Pd1": {"Vzz_1e21_V_per_m2": 3.69, "asymmetry": 0.0, "isotope": "105Pd", "quadrupole_coupling_size_MHz": 58.8, "highest_NQR_line_MHz": 17.6}, "Pd2": {"Vzz_1e21_V_per_m2": -0.22, "asymmetry": 0.0, "isotope": "105Pd", "quadrupole_coupling_size_MHz": 3.52, "highest_NQR_line_MHz": 1.06}, "Zn": {"Vzz_1e21_V_per_m2": -1.45, "asymmetry": 0.0, "Vzz_axis": "along c", "isotope": "67Zn", "quadrupole_coupling_size_MHz": 4.27, "highest_NQR_line_MHz": 1.28}}}, "ground_state": {"method": "r²SCAN", "program": "our DFT code", "energy_above_hull_meV_per_atom": 16, "magnetic_order": "antiferromagnetic", "kind_of_order_is_decided_in_this_method": false}, "notes_on_the_results": {"notes": ["The gradient at Pd1 and Pd2 is what is left of large parts that cancel. In our repeats of gradients over 0.3 × 10²¹ V/m² that passed our other checks, our DFT code's and VASP's sizes differed by over a quarter at 3 of 36 sites of Pd and 12 of 55 of Pt.", "At Ni, Pd1 and Pd2, a coarser mesh of k-points may change the gradient by up to a quarter, or by 0.04 × 10²¹ V/m² where it is small.", "The remaining notes are on the crystal's structure and ground state.", "The magnetic order is undecided, since the lowest states are too close to rank with confidence."]}, "run_times": {"this_property": ["Our DFT code, r²SCAN single point with electric field gradients, 2 runs (12 atoms, spin-polarised): 19 s (676 k-points) and 26 s (1,156 k-points) on 16 vCPUs (AMD EPYC)."]}}